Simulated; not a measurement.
{"property": "capture of carriers at a defect's level", "host": "bixbyite In₂O₃", "formula": "In2O3", "space_group": "Ia-3", "defect": "Mo on a site of In next to a vacancy of In", "symbol": "Mo_In–v_In", "level": "(+3/+2)", "lies_on": "site 2 of In's 2 kinds (6 O at a mean 2.19 Å in the crystal) and site 2 of In's 2 kinds (6 O at a mean 2.19 Å in the crystal)", "series": ["Capture at the levels of Mo_In–v_In in bixbyite In₂O₃", "Capture at the (+3/+2) level of Mo_In in bixbyite In₂O₃, alone and with a neighbouring defect", "Capture at the (+3/+2) level of v_In in bixbyite In₂O₃, alone and with a neighbouring defect"], "method": "Every value is calculated by DFT, and not measured, in our plane-wave PAW DFT code. Each is under its method's name: the screened hybrid HSE06; DD-r²SCAN, which is r²SCAN with a share of 1/ε∞ = 0.232 of unscreened exact exchange; the middle-range hybrid HISS; or plain r²SCAN, whose gap is too narrow. The cell has 160 sites, on r²SCAN's lattice, with one mean-value k-point and smooth cutoffs centred on 510 eV (HSE06 and HISS) and 540 eV (DD-r²SCAN and r²SCAN). Each charge's start came from a search of many sites, shapes and spins in r²SCAN and HSE06, on an earlier build. HSE06 relaxed those starts. To find two states that a downhill path joins, one charge's structure is then given the other charge and relaxed. Each method relaxed both states at those spins, and followed each along the line through the minima, with closed shells kept unpolarised. Lower electronic states were searched for at both minima's structures, and not at the other points. The points take a looser SCF tolerance than the default, which moved a test's energy by under 0.2 meV. Where the carrier leaves its orbital on the defect, the difference of the two curves is extended as a straight line. Levels have Kumagai and Oba's correction (Phys. Rev. B 89, 195205), and count from that method's own band edges. The ions beyond the cell are added, as a second vibration that a point charge displaces, to the relaxation energies, Huang–Rhys factors, light, barriers and cross-sections. Cross-sections follow Alkauskas, Yan and Van de Walle (Phys. Rev. B 90, 075202), on each method's anharmonic curves. All take HSE06's electron–phonon coupling with the bands within 26 meV of the edge, uncorrected for the cell's charge, and a point charge's Sommerfeld factor at HSE06's harmonic mean mass. That analysis is by our own code. There is no spin–orbit coupling, dispersion term, vibrational entropy or narrowing of the gap by vibrations.", "lab_check": {"result": "This kind missed most of the marks that were set before it was compared with measurements. Only its levels passed. The figures are HSE06's, mostly for Si, Ge and GaN, and no gate oxide or silicon nitride was checked.", "levels": "Passed in HSE06 and DD-r²SCAN, and missed in the other two. 55 of 57 were found, and missed by 0.13 eV on average (10% of the gap), and by up to 0.67. DD-r²SCAN's missed by 0.13, HISS's by 0.18 and r²SCAN's by 0.28. Differences within a host missed by 0.14 eV, which is 90% of their mean size, though those over 0.2 eV had the right sign in 93% of pairs. The only three in oxides (Ga₂O₃ and ZnO) were all about 0.4 eV too shallow (34 to 71% of their depth). HSE06's gaps of GaN and AlN are 8% too narrow, and the other hybrids' 5 to 16% too wide. Oxides' gaps may be further off.", "relaxation_energies": "Missed. 20 were too large by 0.17 eV on average (53% of the measured mean), as an offset and not a factor, and the other hybrids' were larger still. In GaN about 0.07 eV of that comes from how the measured ones are defined. Changes within a host were good to 28%, and those over 0.1 eV had the right sign in 96% of pairs. Ten phonon energies were 37% too low, largely as they leave out the ions beyond the cell.", "light": "Missed. All 16 energies were too low, by 0.45 eV on average (17%; DD-r²SCAN's missed by 12% and HISS's by 11%) and by up to 1.3 in ZnO, though changes over 0.2 eV within a host all had the right sign. Ten widths in GaN were within 11% on average, but their order was unreliable.", "cross_sections": "Missed badly. 30 of 44 got a value. The 16 that release under three times their relaxation energy were off by a median factor of 10, and by up to 10⁵. The other 14 were off by a median factor of about 6,000, and by up to 10¹⁰ or more, nearly all too low, as were all 7 at attractive centres.", "barriers": "Missed. The cross-sections' own had a value for only 11, which missed by 0.02 eV on average, or as much as their size. Of the 16 classical barriers on the curves, 8 were under 0.1 eV, and the rest were 0.12 to 2.3 eV. So a high barrier or a small cross-section here doesn't show that the real capture is slow."}, "known_error": "A random sample, of 69 levels of 25 defects, was repeated in HSE06 in a cell about twice as large, at one k-point. In gaps over 2 eV the levels moved by 0.3% of the gap on average, the relaxation energies by 1.5% of their mean and the barriers by 5% of theirs. In narrower gaps those were 1.3%, 7% and 27%, the last mostly in a few cases. Cross-sections typically moved under twofold, but at worst by over 10⁵ (in Ge). By the later, fuller set of those repeats, about one in nine distances between the minima, and one in seven Huang–Rhys factors, moved by 10% or more. Searching 26 crossings in all coordinates changed their barriers by about 20% of their mean, and lowered 5 by over 0.1 eV. In a small cell, VASP's HSE06 repeated 172 sums of the two relaxation energies to 0.3% of their mean in the wider gaps, and to 0.5% in the narrower. In one more it ended in another electronic state, and was 55% higher. A barrier that rests on an extended curve is rough. Searching 61 defects again, with three times the random moves, found a lower state at 7 of their 183 stable charges (4%).", "definitions": "Q is the mass-weighted distance along the straight line from the higher charge's minimum (x = 0) to the lower's (x = 1). A charge's relaxation energy is its energy at the other's structure above its own minimum. Its phonon energy is from the cell's curvature along Q about that minimum, and its Huang–Rhys factor counts the phonons in its relaxation. A barrier on the curves is the least classical energy at which the two states meet, with the carrier at its band's edge. Tunnelling or a crossing off the line can make a real activation energy far lower, and a repulsive centre's field adds to it. Marcus's is (released − λ)²/4λ, for the mean relaxation energy λ, where the two are within twofold. A capture is inverted if it releases more than the final charge's relaxation energy. Light's energies are vertical ones, between the level and that band's edge. They're given where they lie in the gap and both charges keep the carrier on the defect, and don't show that it glows. A width is at half height, for a Gaussian. It takes one vibration along the line for all those in the cell, and so is narrower than they would give wherever soft and stiff ones both take part. A cross-section is for direct capture by many phonons alone, into one final structure, and is the coefficient over √(3kT/m), with the density-of-states mass. It leaves out capture through excited or hydrogen-like states, other vibrations, Auger capture and light, so a real one can be far larger. The carrier is taken to be in its band, though many oxides trap holes by themselves. A host's atom between the sites, with an empty site beside it, has sometimes just swung aside by about 1 Å, with its bonds whole. A small v is a vacancy.", "notes_with_values_in_HSE06_unless_they_name_another_method": ["In this host HSE06 traps a hole with no defect, about 0.12 eV from its band's edge. So a defect binds one only by as much as its level is deeper than that.", "Some of these results are doubtful; see the notes after them."], "band_gap_eV": {"HSE06": 2.6, "DD-r²SCAN": 3.52, "HISS": 3.55, "r²SCAN": 1.67}, "level_above_valence_band_eV": {"HSE06": 1.41, "DD-r²SCAN": 1.88, "HISS": 1.92, "r²SCAN": 0.58}, "distance_between_the_minima_u½Å": {"HSE06": 3.49, "DD-r²SCAN": 3.44, "HISS": 3.47, "r²SCAN": 3.39}, "longest_move_of_an_atom_Å": {"HSE06": 0.14, "DD-r²SCAN": 0.14, "HISS": 0.14, "r²SCAN": 0.13}, "part_of_each_relaxation_energy_from_ions_beyond_the_cell_eV": 0.22, "states": [{"charge": 3, "net_spin_μB": 1, "structure_in_HSE06": "One Mo lies on a 6-fold site of In, with 6 O at 1.78 to 2.24 Å. A 6-fold site of In is empty, 3.27 Å from the Mo. Of the host's other atoms, these have drawn together: O–O from 2.96 to 1.30 Å. Of the host's other atoms, these have drawn apart: In–O from 2.23 to 3.14 Å and O–In from 2.23 to 3.20 Å.", "relaxation_is_a_rough_one_from_an_extended_curve_in": "r²SCAN", "relaxation_energy_eV": {"HSE06": 1.42, "DD-r²SCAN": 1.5, "HISS": 1.6, "r²SCAN": 1.08}, "phonon_energy_meV": {"HSE06": 31, "DD-r²SCAN": 32, "HISS": 33, "r²SCAN": 29}, "Huang_Rhys_factor": {"HSE06": 42.0, "DD-r²SCAN": 43.0, "HISS": 46.0, "r²SCAN": 33.0}}, {"charge": 2, "net_spin_μB": 0, "structure_in_HSE06": "One Mo lies on a 6-fold site of In, with 6 O at 1.77 to 2.23 Å. A 6-fold site of In is empty, 3.29 Å from the Mo. Of the host's other atoms, these have drawn together: O–O from 2.96 to 1.47 Å. Of the host's other atoms, these have drawn apart: In–O from 2.23 to 3.05 Å and O–In from 2.23 to 3.13 Å.", "relaxation_energy_eV": {"HSE06": 1.43, "DD-r²SCAN": 1.51, "HISS": 1.59, "r²SCAN": 1.18}, "phonon_energy_meV": {"HSE06": 30, "DD-r²SCAN": 31, "HISS": 31, "r²SCAN": 28}, "Huang_Rhys_factor": {"HSE06": 44.0, "DD-r²SCAN": 45.0, "HISS": 47.0, "r²SCAN": 37.0}}], "electron_capture": {"reaction": "Mo_In–v_In(+3) + e⁻ → Mo_In–v_In(+2)", "centre": "attractive", "energy_released_eV": {"HSE06": 1.19, "DD-r²SCAN": 1.64, "HISS": 1.63, "r²SCAN": 1.09}, "barrier_rests_on_an_extended_curve_in": "DD-r²SCAN", "barrier_on_the_curves_eV": {"HSE06": 0.01, "DD-r²SCAN": 0.0, "HISS": 0.0, "r²SCAN": 0.0}, "Marcus's_barrier_eV": {"HSE06": 0.01, "DD-r²SCAN": 0.0, "HISS": 0.0, "r²SCAN": 0.0}, "emitted_light_eV": {"DD-r²SCAN": 0.13}, "absorbed_light_that_frees_the_carrier_eV": {"DD-r²SCAN": 3.15, "HISS": 3.24}, "doubts_on_the_cross_section": "The coupling along the line is very weak, as it is where symmetry forbids it, so other vibrations, or a band just past the edge, may carry the capture. An attractive centre often captures much faster through its hydrogen-like states.", "direct_multiphonon_cross_section_at_300_K_cm²": {"HSE06": 2.4e-15, "DD-r²SCAN": 3.6e-15, "HISS": 3.7e-15, "r²SCAN": 4.1e-15}, "its_range_among_the_hybrids_in_decades": 0.2, "in_HSE06": {"coupling_eV_per_u½Å": 0.0036, "coupling_taken_at": "Mo_In–v_In(+2)", "Sommerfeld_factor_at_300_K": 22.0, "coefficient_at_300_K_cm³_per_s": 5.9e-08, "cross_section_cm²": {"150 K": 5e-15, "450 K": 1.5e-15}, "its_activation_energy_near_300_K_eV": -0.03}}, "hole_capture": {"reaction": "Mo_In–v_In(+2) + h⁺ → Mo_In–v_In(+3)", "centre": "repulsive", "energy_released_eV": {"HSE06": 1.41, "DD-r²SCAN": 1.88, "HISS": 1.92, "r²SCAN": 0.58}, "barrier_rests_on_an_extended_curve_in": "DD-r²SCAN and r²SCAN", "barrier_on_the_curves_eV": {"HSE06": 0.0, "DD-r²SCAN": 0.03, "HISS": 0.02, "r²SCAN": 0.07}, "Marcus's_barrier_eV": {"HSE06": 0.0, "DD-r²SCAN": 0.02, "HISS": 0.02, "r²SCAN": 0.07}, "emitted_light_eV": {"DD-r²SCAN": 0.37, "HISS": 0.31}, "absorbed_light_that_frees_the_carrier_eV": {"DD-r²SCAN": 3.39, "HISS": 3.51}, "doubts_on_the_cross_section": "A point charge overstates the repulsion of so heavy or weakly screened a carrier.", "direct_multiphonon_cross_section_at_300_K_cm²": {"HSE06": "under 1e-24", "DD-r²SCAN": "under 1e-24", "HISS": "under 1e-24", "r²SCAN": "under 1e-24"}, "in_HSE06": {"coupling_eV_per_u½Å": 0.0061, "coupling_taken_at": "Mo_In–v_In(+3)", "Sommerfeld_factor_at_300_K": 2.3e-10}}, "agreement_between_methods": {"the_level_lies": {"in the gap's upper half": "HSE06, DD-r²SCAN and HISS", "in the gap's lower half": "r²SCAN"}, "the_lower_barrier_on_the_curves_is": {"neither, within 0.05 eV or both too high": "HSE06, DD-r²SCAN and HISS", "the electron's": "r²SCAN"}, "the_electron's_capture_is": {"not inverted": "HSE06 and r²SCAN", "inverted": "DD-r²SCAN and HISS"}, "the_hole's_capture_is": {"not inverted": "HSE06 and r²SCAN", "inverted": "DD-r²SCAN and HISS"}, "range_of_λ_among_the_hybrids_as_percent_of_its_mean": 11}, "atoms_in_HSE06": {"orbital_that_takes_the_carrier": "By Löwdin's projections at x = 0.5 and one k-point, which can make like atoms differ, it has 45% on O3 (mostly p) and 41% on O4 (mostly p), and 2% on the half of the atoms that is furthest from the defect.", "bonds_and_near_distances_that_change_most_Å_from_+3_to_+2": ["O3–In3 2.539 → 2.325", "In1–O3 2.482 → 2.273", "O4–In2 2.472 → 2.275", "In4–O4 2.494 → 2.296", "O9–O4 3.984 → 4.162", "O3–O4 1.299 → 1.465", "O1–O3 3.958 → 4.109", "O3–O10 3.587 → 3.715", "In3–O11 2.162 → 2.237"], "shortest_distances_between_a_vacancy's_neighbours_Å": ["O–O 1.30 → 1.47 (2.96 in the perfect crystal)", "O–O 2.78 → 2.79 (2.81 in the perfect crystal)", "O–O 3.05 → 3.08 (2.81 in the perfect crystal)", "O–O 3.13 → 3.16 (2.83 in the perfect crystal)", "O–O 3.28 → 3.29 (2.83 in the perfect crystal)", "O–O 3.27 → 3.36 (2.81 in the perfect crystal)"], "columns": "atom | place at x = 0, in Å from the defect's middle | move to x = 1, in Å | moments at x = 0 and 1, in μB | Bader charges likewise", "nearest_atoms": ["Mo1 | -1.05 1.24 0.15 | -0.03 0.01 0.01 | 0.00 0.00 | 2.93 2.93", "O1 | -0.13 0.54 -1.19 | -0.06 -0.01 0.00 | 0.00 0.00 | -1.06 -1.06", "O2 | -2.29 0.00 0.53 | -0.03 0.00 0.02 | 0.00 0.00 | -1.12 -1.13", "O3 | 2.81 -1.65 0.30 | 0.08 -0.05 0.07 | 0.48 0.00 | -0.39 -0.70", "O4 | 2.82 -0.77 -0.65 | 0.07 0.05 -0.07 | 0.45 0.00 | -0.41 -0.71", "O5 | -0.07 0.40 1.58 | -0.02 0.01 0.00 | 0.00 0.00 | -1.18 -1.18", "O6 | -1.96 2.36 -1.16 | -0.02 0.01 0.00 | 0.00 0.00 | -1.24 -1.25", "O7 | 0.06 2.73 0.78 | -0.01 0.00 -0.01 | 0.00 0.00 | -1.23 -1.23", "O8 | -2.48 2.42 1.40 | -0.01 0.01 0.00 | 0.00 0.00 | -1.29 -1.29", "O9 | -0.15 -2.71 1.17 | -0.07 -0.02 0.01 | 0.01 0.00 | -1.26 -1.26", "O10 | 0.14 -2.66 -1.87 | -0.04 -0.02 -0.01 | 0.00 0.00 | -1.26 -1.26", "In1 | 4.00 -1.17 2.43 | -0.04 0.01 -0.12 | 0.00 0.00 | 1.97 1.97", "In2 | 4.02 -1.32 -2.74 | -0.04 0.00 0.11 | 0.00 0.00 | 1.97 1.98", "In3 | 4.03 -3.87 0.09 | -0.06 0.13 0.03 | 0.00 0.00 | 1.97 1.97", "In4 | 4.04 1.39 -0.39 | -0.05 -0.12 -0.03 | 0.00 0.00 | 1.97 1.97", "O11 | 5.30 -5.37 0.98 | -0.02 0.03 -0.01 | 0.00 0.00 | -1.31 -1.31"]}, "curves_in_HSE06": {"columns": "x | Q in u½Å | the cell's energy in eV above its own minimum, of Mo_In–v_In(+3) | of Mo_In–v_In(+2). Brackets mark a point that the curve leaves out, as one charge's electrons are changing their state there or before it, and a dash one that wasn't obtained.", "points": ["-1.24 | -4.33 | 2.507 | –", "-0.94 | -3.29 | 1.424 | (3.502)", "-0.64 | -2.23 | 0.620 | (2.699)", "-0.33 | -1.14 | 0.154 | (1.957)", "0.00 | 0.00 | 0.000 | 1.212", "0.25 | 0.87 | 0.083 | 0.692", "0.50 | 1.74 | 0.322 | 0.310", "0.75 | 2.62 | 0.701 | 0.078", "1.00 | 3.49 | 1.201 | 0.000", "1.34 | 4.66 | (1.929) | 0.145", "1.68 | 5.86 | – | 0.610", "2.02 | 7.04 | – | 1.413", "2.37 | 8.25 | – | 2.616"]}, "host_crystal": {"primitive_cell_Å": ["5.0785 5.0785 5.0785", "5.0785 -5.0785 -5.0785", "-5.0785 5.0785 -5.0785"], "supercell_matrix": [[-1, 1, 0], [-1, -1, -2], [-1, -2, -1]], "nearest_image_Å": 14.4, "means_over_directions_in_r²SCAN": {"optical_permittivity": 4.31, "static_permittivity": 10.5, "mean_longitudinal_optical_phonon_meV": 70}, "masses_of_one_band_and_valley_in_HSE06": {"electron": {"density_of_states": 0.22, "harmonic_mean": 0.22}, "hole": {"density_of_states": 5.0, "harmonic_mean": 4.4}}}, "notes_on_the_results": {"notes_with_values_in_HSE06_unless_they_name_another_method": ["Mo_In–v_In(+2) is never the lowest charge (a negative U), by at least 0.21 eV: +3 and 0 are equal at 1.21 eV from the valence band's edge, though their lowest states and its own aren't all on one kind of site.", "At the other charge's structure Mo_In–v_In(+2) has a lower electronic state than the one whose values are given: by 0.09 eV in HSE06 (net spin 0 μB), 0.18 eV in HISS (net spin 0 μB) and 0.07 eV in r²SCAN (net spin 0 μB)."]}, "run_times": ["HSE06 relaxation and search for lower electronic states in our DFT code, 3 runs (159 atoms): 24 to 33 s each on one H100.", "HSE06 in our DFT code: both charges' relaxations, the points of both curves, and the searches for lower electronic states (159 atoms): 320 s on one H100.", "HSE06 relaxation of the perfect supercell, and band edges in the primitive cell, in our DFT code (160 atoms): 18 s on one H200.", "HSE06 electron–phonon couplings with the band edges in our DFT code (159 atoms): 242 s on one H100.", "DD-r²SCAN in our DFT code: both charges' relaxations, the points of both curves, and the searches for lower electronic states (159 atoms): 260 s on one H100.", "DD-r²SCAN relaxation of the perfect supercell, and band edges in the primitive cell, in our DFT code (160 atoms): 17 s on one H100.", "HISS in our DFT code: both charges' relaxations, the points of both curves, and the searches for lower electronic states (159 atoms): 382 s on one H100.", "HISS relaxation of the perfect supercell, and band edges in the primitive cell, in our DFT code (160 atoms): 38 s on one H200.", "r²SCAN in our DFT code: both charges' relaxations, the points of both curves, and the searches for lower electronic states (159 atoms): 1,447 s on 32 vCPUs (AMD EPYC 9755).", "r²SCAN relaxation of the perfect supercell, and band edges in the primitive cell, in our DFT code (160 atoms): 28 s on 32 vCPUs (AMD EPYC)."]}